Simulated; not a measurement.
{"formula": "NaMn3Br8", "space_group": "C2/m", "property": "electric field gradients and quadrupole couplings", "method": {"name": "r²SCAN+U+rVV10 (U = 1.7 eV on Mn)", "program": "dft", "known_error": "In our tests on 74 crystals, none a known magnet or with a U, 83 quadrupole couplings lay typically 10% from the measured ones, but small ones can be far off, and in four salts with nearly degenerate d orbitals Fe's Mössbauer splittings were mostly 1.6 to 3 times too large."}, "notes": ["The gradients are for atoms at rest. Vzz is the tensor's principal value of largest size. A coupling is the size of eQVzz/h, for the isotope's tabulated quadrupole moment Q (Stone, IAEA, INDC(NDS)-0833, 2021). A site's number counts its element's sites in the structure's order.", "The gradients are those of the magnetic state, whose order, uneven filling of the orbitals or slight distortion can give a site a gradient or an asymmetry that the structure's symmetry forbids. Where it makes a site's atoms differ, the largest is given. An NQR line leaves out the hyperfine field of that order, which would split it.", "The remaining notes are on the crystal's structure and ground state.", "r²SCAN+U+rVV10 can choose the wrong magnetic order, or give one to a crystal that really has none."], "caution": "Some of these results are doubtful; see the notes after them.", "structure": {"cell": {"a": 13.6, "b": 7.735, "c": 7.449, "beta": 124.29}, "sites": [["Na", "2a", 0, 0, 0], ["Mn", "2b", 0, 0.5, 0], ["Mn", "4e", 0.25, 0.25, 0], ["Br", "4i", 0.2519, 0, 0.2417], ["Br", "4i", 0.249, 0, 0.7463], ["Br", "8j", 0.0072, 0.2724, 0.758]], "relaxed_in": "r²SCAN+U+rVV10 (U = 1.7 eV on Mn)", "starting_structure": "a calculated one from the Alexandria database"}, "values": {"sites": {"Na": {"Vzz_1e21_V_per_m2": 0.17, "asymmetry": 0.99, "isotope": "23Na", "quadrupole_coupling_size_MHz": 0.423, "highest_NQR_line_MHz": 0.244}, "Mn1": {"Vzz_1e21_V_per_m2": 1.39, "asymmetry": 0.56, "isotope": "55Mn", "quadrupole_coupling_size_MHz": 11.1, "highest_NQR_line_MHz": 3.16}, "Mn2": {"Vzz_1e21_V_per_m2": -1.39, "asymmetry": 0.38, "isotope": "55Mn", "quadrupole_coupling_size_MHz": 11.1, "highest_NQR_line_MHz": 3.24}, "Br1": {"Vzz_1e21_V_per_m2": -17.7, "asymmetry": 0.45, "Vzz_axis": "towards a neighbouring Na", "isotope": "79Br", "quadrupole_coupling_size_MHz": 132, "highest_NQR_line_MHz": 68.3}, "Br2": {"Vzz_1e21_V_per_m2": -5.17, "asymmetry": 0.71, "Vzz_axis": "at 67° to its shortest bond (to Mn)", "isotope": "79Br", "quadrupole_coupling_size_MHz": 38.6, "highest_NQR_line_MHz": 20.8}, "Br3": {"Vzz_1e21_V_per_m2": 22.9, "asymmetry": 0.83, "Vzz_axis": "towards a neighbouring Mn", "isotope": "79Br", "quadrupole_coupling_size_MHz": 171, "highest_NQR_line_MHz": 94.7}}}, "ground_state": {"method": "r²SCAN+U+rVV10", "program": "dft", "energy_above_hull_meV_per_atom": 41, "magnetic_order": "ferromagnetic"}, "notes_on_the_results": {"notes": ["By Löwdin's projections, Br1's p orbital along the axis of Vzz holds 1.93 electrons, and the two across it 1.81 each on average; Br2's p orbital along the axis of Vzz holds 1.88 electrons, and the two across it 1.84 each on average; Br3's p orbital along the axis of Vzz holds 1.72 electrons, and the two across it 1.90 each on average. These counts move charge from anions to cations, so they compare only between sites with like neighbours, and to about 0.03 electron. In our tests an imbalance of under 0.2 electron followed the gradient poorly.", "At Na, Mn1 and Mn2, a coarser mesh of k-points may change the gradient by up to a quarter, or by 0.04 × 10²¹ V/m² where it is small.", "Where the asymmetry is near 1, Vzz's sign and axis say little.", "The remaining notes are on the crystal's structure and ground state.", "The electrons with a U may settle in several states, and this is the lowest that a search found in this cell.", "The ground state's Fermi level lies about 0.4 eV below a gap of about 2.8 eV, with 1 hole between them for every 12 atoms.", "The crystal comes out as a metal with its U, which suits insulators: a U favours moments, and an order of charges or orbitals that would open a gap can be missed."]}, "run_times": {"this_property": ["r²SCAN+U+rVV10 single point with electric field gradients, 2 runs (12 atoms, spin-polarised): 94 s (300 k-points) and 2.5 min (576 k-points) on 16 vCPUs (Intel Xeon).", "r²SCAN+U+rVV10 single point (12 atoms, 384 k-points, spin-polarised): 96 s on 16 vCPUs (Intel Xeon).", "Together these used 91 vCPU-minutes."]}}